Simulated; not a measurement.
{"formula": "Rb2AsOF5", "space_group": "I4mm", "property": "refractive index and optical absorption", "method": {"name": "r²SCAN by independent particles, moved to HSE06's gap, without excitons, local fields, phonons or spin–orbit coupling", "program": "dft", "known_error": "In our tests on 54 crystals with direct gaps over 1.2 eV, it missed the refractive index measured below the gap by 3% on average, while Abbe numbers were about a quarter too high, and absorption near the edge was often only half the measured."}, "notes": ["The remaining notes are on the crystal's structure and ground state.", "The gap of a halide in r²SCAN is typically 25 to 35% too narrow, by our tests."], "structure": {"cell": {"a": 5.905, "c": 8.992}, "sites": [["Rb", "4b", 0, 0.5, 0], ["As", "2a", 0, 0, 0.2373], ["O", "2a", 0, 0, 0.0531], ["F", "2a", 0, 0, 0.44], ["F", "8c", 0.2145, 0.2145, 0.2609]], "relaxed_in": "r²SCAN", "starting_structure": "a calculated one from the Alexandria database"}, "values": {"refractive_index_at_long_wavelengths": 1.46, "electronic_permittivity": 2.12, "refractive_index_at_589_nm": 1.47, "refractive_index_at_589_nm_by_polarisation": {"across c": 1.46, "along c": 1.48}, "birefringence_at_long_wavelengths": 0.025, "birefringence_at_589_nm": 0.026, "abbe_number": 80, "onset_of_direct_absorption_at_1_per_μm_eV": 5.58, "onset_above_band_gap_eV": 0.08, "onset_of_direct_absorption_at_10_per_μm_eV": 8.2, "direct_absorption_at_589_nm_per_μm": 0, "efficiency_of_an_ideal_solar_cell_0.5_μm_thick_by_direct_absorption_percent": 0.0}, "ground_state": {"method": "r²SCAN", "program": "dft", "energy_above_hull_meV_per_atom": 0, "magnetic_order": "none"}, "notes_on_the_results": {"notes": ["Every transition is moved up by 1.26 eV, which makes the least direct gap 5.50 eV, as in HSE06. That is also its band gap.", "The transition across r²SCAN's least direct gap, at Γ, is weak: its Kane energy 2|p|²/m is 0.46 eV, as a mean over polarisations (0.69 across c and 0.00 along c). That is summed over the 2 transitions within about 0.03 eV of the lowest. The first transition at that point whose mean Kane energy is 1 eV or more lies 1.98 eV higher.", "Some polarisation reaches 1 per μm at 5.54 eV, and at 6.44 eV all of them do, a spread of 0.90 eV. By axis, it is first reached at 5.54 eV across c and 6.44 eV along c.", "Up to 13 eV, the mean ε₂, smoothed by 0.1 eV, has 5 peaks, of which the lowest in energy and the most prominent are 0.23 at 6.5 eV, 1.0 at 8.5 eV, 1.9 at 11.9 eV and 2.6 at 12.8 eV.", "The onsets share the error of HSE06's gap. In our tests on crystals other than halides to which it gave 4 to 6 eV, HSE06 missed 14 measured band gaps by 0.4 eV on average, nearly always too narrow, and 28 edges of absorption by as much, either way."]}, "run_times": {"this_property": ["HSE06 single point with band energies (9 atoms, 75 k-points, bands at 4 k-points): 28 s on 16 vCPUs (Intel Xeon).", "r²SCAN single point with independent-particle optics (9 atoms, 5×5×5 k-mesh, 69 bands, k·p interpolation between the k-points): 35 s on 4 vCPUs (Intel Xeon).", "r²SCAN single point with independent-particle optics (9 atoms, 5×5×5 k-mesh, 1 k-point for the optics, 18 empty bands): 21 s on 4 vCPUs (Intel Xeon).", "Together these used 11 vCPU-minutes."]}}